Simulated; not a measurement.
{"formula": "CsTlPb2Cl6", "space_group": "Amm2", "property": "orbital make-up of the electronic states", "method": {"name": "r²SCAN+rVV10, with Löwdin's projections of the states", "program": "our DFT code", "known_error": "In our tests on 61 crystals, our DFT code and VASP agreed within 0.05 eV on a centre and 1 point on a share nine times in ten, but another choice of orbitals often changes a share by 10 to 60% of itself, and typically moves a centre by 0.1 eV, or by 0.3 for an early metal's d and 0.7 for a metal's p."}, "notes": ["Our DFT code projects the states on free atoms' orbitals, made orthogonal by Löwdin's method, and our own script averages over energy, so counts and shares are approximate.", "A shell's centre is the mean energy of the middle 80% of its filled states, over all its element's atoms, and its marks are the means around their 10% and 90% points. Its count includes its share of the bonds, so a formally empty shell has one too.", "Energies are from the valence-band top, and states are counted down to −17 eV. A shell may have gaps between its marks, so its centre is a mean and needn't be a level. Weight in a distant band can pull a mark far out, and the centre too.", "The shares of the highest filled and the lowest empty state are means over any states that are degenerate with them. Those within 0.3 eV can differ, since a flatter band nearby can outweigh that state.", "The rest of the states lies in shells that aren't named, such as most elements' outer s, or in no orbital, as between the atoms. Most metals' empty p shells aren't projected on, so their neighbours' counts and shares take in part of that weight.", "The empty d shell of Cs isn't projected on, so the other atoms' shares take in part of that weight.", "These states are calculated without spin–orbit coupling, which would split Cs 5p, Pb 6p and Tl 6p.", "The remaining notes are on the crystal's structure and ground state.", "Without spin–orbit coupling, the gap in r²SCAN+rVV10 of a halide of Tl or Pb is typically about 10% too narrow.", "With spin–orbit coupling a gap in r²SCAN+rVV10 is usually too narrow, so it needn't be nearer the real one than the gap without."], "caution": "The crystal's structure or ground state is in some doubt; see the notes after the results.", "structure": {"cell": {"a": 5.67, "b": 10.913, "c": 10.903}, "sites": [["Cs", "2a", 0, 0, 0], ["Tl", "2a", 0, 0, 0.4397], ["Pb", "4e", 0.5, 0.2436, 0.727], ["Cl", "2b", 0.5, 0, 0.2895], ["Cl", "2b", 0.5, 0, 0.6338], ["Cl", "4d", 0, 0.2277, 0.2496], ["Cl", "4e", 0.5, 0.1795, 0.979]], "relaxed_in": "r²SCAN+rVV10", "starting_structure": "a calculated one, made by putting other elements into a structure from the Materials Project or the Crystallography Open Database and relaxing it with the learned potential PET-OMat"}, "values": {"filled_shells": {"Cs 5p": {"electrons_per_atom": 6.0, "centre_eV": -7.5, "lower_mark_eV": -7.6, "upper_mark_eV": -7.4}, "Tl 6s": {"electrons_per_atom": 2.0, "centre_eV": -4.23, "lower_mark_eV": -5.1, "upper_mark_eV": -1.7}, "Tl 6p": {"electrons_per_atom": 0.6, "centre_eV": null, "lower_mark_eV": null, "upper_mark_eV": -2.2}, "Pb 6s": {"electrons_per_atom": 2.0, "centre_eV": -6.59, "lower_mark_eV": -8.9, "upper_mark_eV": -1.1}, "Pb 6p": {"electrons_per_atom": 1.3, "centre_eV": null, "lower_mark_eV": null, "upper_mark_eV": -2.4}, "Cl 3p": {"electrons_per_atom": 5.5, "centre_eV": -2.56, "lower_mark_eV": -4.2, "upper_mark_eV": -1.6}}, "shares_within_0.3_eV_of_the_valence_band_top_percent": {"Cl 3p": 67, "Pb 6s": 29, "Pb 6p": 3, "the rest": 1}, "shares_within_0.3_eV_of_the_conduction_band_bottom_percent": {"Pb 6p": 66, "Tl 6p": 15, "Cl 3p": 6, "the rest": 13}, "shares_of_the_highest_filled_state_percent": {"Cl 3p": 68, "Pb 6s": 31}, "shares_of_the_lowest_empty_state_percent": {"Pb 6p": 85, "Cl 3p": 1, "Tl 6p": 1, "the rest": 13}}, "ground_state": {"method": "r²SCAN+rVV10", "program": "our DFT code", "energy_above_hull_meV_per_atom": 53, "magnetic_order": "none"}, "notes_on_the_results": {"notes": ["Part of Tl 6p lies far down, among the s bands, which pull its lower mark down to −15.0 eV, and can pull its centre too, which comes out at −4.92 eV, so neither is given as a value.", "Part of Pb 6p lies far down, among the s bands, which pull its lower mark down to −14.9 eV, and can pull its centre too, which comes out at −5.37 eV, so neither is given as a value.", "The highest energy at which Cs 5p holds most of the states is −7.37 eV, with no empty range between that and the next filled states.", "The remaining notes are on the crystal's structure and ground state.", "The crystal's relaxation moved far from the starting structure."]}, "run_times": {"this_property": ["Our DFT code, r²SCAN+rVV10 single point with density of states (10 atoms, 80 k-points, 640-point k-mesh for the density of states): 36 s on 16 vCPUs (Intel Xeon)."]}}